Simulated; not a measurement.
{"formula": "Ba2ScIrO6", "space_group": "Fm-3m", "property": "magnetic moments under pressure", "method": {"name": "r²SCAN, from cells of slightly less and more volume with the shape and atoms relaxed, at 0 K", "program": "dft", "known_error": "In our tests of r²SCAN on three strongly magnetic metals, the net moment's fall with pressure was within 12% of the measured one in two of them, but three times too small in YFe₂, and in 29 crystals whose d ln m/d ln V was 1 or more, another meta-GGA found no magnetic order in half, and typically differed by a factor of two in the rest."}, "notes": ["The values leave out spin–orbit coupling.", "The remaining notes are on the crystal's structure and ground state.", "Without a U, r²SCAN can turn an insulating oxide or halide with moments into a metal.", "The magnetic orders were compared without spin–orbit coupling, which is strong on Ir, and can change which is lowest.", "r²SCAN can give a metal moments that are too large, or that the real one lacks, and can choose the wrong order."], "caution": "The crystal's structure or ground state is in some doubt; see the notes after the results.", "values": {"log_moment_slope_with_log_volume": 0.1, "hydrostatic_bulk_modulus_GPa": 164}, "structure": {"cell": {"a": 8.145}, "sites": [["Ba", "8c", 0.25, 0.25, 0.25], ["Sc", "4a", 0, 0, 0], ["Ir", "4b", 0.5, 0.5, 0.5], ["O", "24e", 0.2577, 0, 0]], "relaxed_in": "r²SCAN", "starting_structure": "a calculated one from the Materials Project"}, "ground_state": {"method": "r²SCAN", "program": "dft", "energy_above_hull_meV_per_atom": 0, "magnetic_order": "ferromagnetic"}, "notes_on_the_results": {"notes": ["With 2% less and more volume (steps of 0.02 in ln V), and the shape and atoms relaxed, in the same magnetic order, the pressure changes by +3.42 and −3.12 GPa, which is a bulk modulus of 164 GPa.", "The integral of the spin density's size, which is 0.21 μB per atom, changes by −0.20% when squeezed and by +0.21% when stretched, so d ln m/d ln V is 0.10. The net moment doesn't change.", "The remaining notes are on the crystal's structure and ground state.", "The Ir ions lie on a symmetry axis and, by a rough count from the net moment, may have their d level partly filled. Uniform strains that split it led to no clearly lower state, but no run started from a Jahn–Teller distortion that alternates from ion to ion. So r²SCAN could have missed a gap that needs such a distortion, or an order of the orbitals or charges.", "By the formula's charges, its Ir has four 5d electrons, and in an octahedron spin–orbit coupling usually leaves such an ion with no moment (J = 0). So the real crystal may well have no moments on Ir, and no order of them. In our tests K₂OsBr₆ and Ba₂YIrO₆ kept their moments even with the coupling, though both are really non-magnetic (Warzanowski et al., doi:10.1103/PhysRevB.108.125120, 2023; and Hammerath et al., arXiv:1707.06027, 2017)."]}, "run_times": {"this_property": ["r²SCAN relaxation in a fixed cell, 3 runs (10 atoms, 9×9×9 k-mesh, spin-polarised): from 10 s (2 steps) to 13 s (3 steps) on 16 vCPUs (AMD EPYC), summing to 34 s."]}}